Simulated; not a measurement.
{"formula": "BaPdCu5P2", "space_group": "P4/mmm", "property": "plasma frequency and Fermi velocity", "method": {"name": "r²SCAN", "program": "The DFT code and BoltzTraP2 26.3.1", "known_error": "In our tests on 28 metals, its plasma frequencies missed the measured ones by 13% in the median and were mostly too high, most of all in the magnets Fe and FeSn, at 1.7 and 2.6 times the measured."}, "notes": ["BoltzTraP2 interpolated the bands from 354 irreducible k-points. The sums over the Fermi surface are at 300 K, without spin–orbit coupling. The plasma frequency is Drude's, unscreened. All electrons are taken to have one mean free path λ, which isn't calculated. Correlations that make electrons heavier are left out."], "values": {"plasma_frequency_eV": 3.64, "rms_fermi_velocity_1e5_m_per_s": 4.63, "resistivity_times_mean_free_path_1e-16_ohm_m2": 20.1, "lowest_plasma_frequency_eV": 2.26, "highest_plasma_frequency_eV": 4.16, "resistivity_times_mean_free_path_along_best_axis_1e-16_ohm_m2": 15.6, "resistivity_times_mean_free_path_along_worst_axis_1e-16_ohm_m2": 47.2}, "structure": {"cell": {"a": 4.165, "c": 8.604}, "sites": [["Ba", "1a", 0, 0, 0], ["Pd", "1b", 0, 0, 0.5], ["Cu", "1d", 0.5, 0.5, 0.5], ["Cu", "4i", 0, 0.5, 0.3229], ["P", "2h", 0.5, 0.5, 0.215]], "relaxed_in": "r²SCAN", "starting_structure": "a calculated one, made by putting other elements into a structure from the Materials Project or the Crystallography Open Database and relaxing it with the learned potential PET-OMat"}, "ground_state": {"method": "r²SCAN", "program": "dft", "energy_above_hull_meV_per_atom": 37, "magnetic_order": "none"}, "notes_on_the_results": {"notes": ["The plasma frequency is 4.16 eV in the ab plane and 2.26 along c, with a root mean square of 3.64. On their own k-mesh, these sums have 0.39 states per eV and atom at the Fermi level.", "The resistivity times λ is 15.6 × 10⁻¹⁶ Ω m² in the ab plane and 47.2 along c, with a harmonic mean of 20.1."]}, "run_times": {"this_property": ["r²SCAN single point with band energies, 2 runs (9 atoms, 294 k-points): 15 s (bands at 60 k-points) and 31 s (bands at 140 k-points) on 4 vCPUs (AMD EPYC).", "r²SCAN single point with band energies, 3 runs (9 atoms, 294 k-points): from 10 s (bands at 354 k-points) to 16 s (bands at 320 k-points) on 16 vCPUs (AMD EPYC), summing to 40 s.", "BoltzTraP2, band interpolation and Boltzmann transport, 3 runs (9 atoms, 6 bands): from 6 s (354 irreducible k-points) to 7 s (140 irreducible k-points) on 4 vCPUs (AMD EPYC), summing to 20 s.", "Together these used 15 vCPU-minutes."]}}